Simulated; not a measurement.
{"formula": "Mg4Ta2O9", "space_group": "P-3c1", "property": "band gap under pressure", "method": {"name": "r²SCAN, from cells of slightly less and more volume with the shape and atoms relaxed, at 0 K", "program": "dft", "known_error": "In our tests of r²SCAN on nine mostly stiff crystals without moments, the gap's dE/d ln V was on average 1.0 eV from the measured one and its dE/dP 7 meV per GPa, though a soft crystal's error per GPa can be many times that."}, "notes": ["The slopes leave out spin–orbit coupling, which can change them.", "The remaining notes are on the crystal's structure and ground state.", "In a wide-gap oxide of Ti, V, Nb, Ta, Mo or W, the gap in r²SCAN is typically 0 to 15% below the measured edge of absorption, by our tests."], "caution": "Some of these results are doubtful; see the notes after them.", "values": {"gap_slope_with_pressure_meV_per_GPa": 4.4, "gap_slope_with_log_volume_eV": -0.71, "least_direct_gap_slope_with_log_volume_eV": -0.57, "hydrostatic_bulk_modulus_GPa": 163}, "structure": {"cell": {"a": 5.155, "c": 14.029}, "sites": [["Mg", "4d", "1/3", "2/3", 0.0162], ["Mg", "4d", "1/3", "2/3", 0.3094], ["Ta", "4c", 0, 0, 0.1427], ["O", "6f", 0.2885, 0, 0.25], ["O", "12g", 0.0287, 0.3467, 0.9153]], "relaxed_in": "r²SCAN", "starting_structure": "a measured one from the Crystallography Open Database"}, "ground_state": {"method": "r²SCAN", "program": "dft", "energy_above_hull_meV_per_atom": 0, "band_gap_eV": 4.85, "band_gap_with_spin_orbit_eV": 4.79, "magnetic_order": "none"}, "notes_on_the_results": {"notes": ["With 2% less and more volume (steps of 0.02 in ln V), and the shape and atoms relaxed, the pressure changes by +3.40 and −3.12 GPa, which is a bulk modulus of 163 GPa. Each 1% of volume changes a by 0.31% and c by 0.37%.", "The r²SCAN gap changes by +10 meV when squeezed and by −18 meV when stretched, so dE/d ln V is −0.71 eV and dE/dP is 4.4 meV per GPa. The two sides differ, so that slope is rough.", "The least direct gap changes by +10 meV when squeezed and by −12 meV when stretched, so its dE/d ln V is −0.57 eV and its dE/dP is 3.5 meV per GPa.", "A slope of under 1 eV in the volume is within the method's error, so even its sign is unsure."]}, "run_times": {"this_property": ["r²SCAN relaxation in a fixed cell, 5 runs (30 atoms, 144 k-points): from 8 s (1 step) to 83 s (7 steps) on 16 vCPUs, summing to 3.8 min.", "r²SCAN single point with band energies, 3 runs (30 atoms, 36 k-points, bands at 15 k-points): 12 to 20 s each on 4 vCPUs, summing to 44 s.", "Together these used 64 vCPU-minutes."]}}